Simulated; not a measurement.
{"material": "amorphous SiO₂/largely crystalline HfO₂ with an oxide layer of 50% Bi and 50% Sn, at 3.6×10¹⁴ cations/cm²", "family": "thinner and thicker dipole layers between amorphous silica and largely crystalline hafnia", "design": {"dopant": "Bi", "codopant": "Sn", "share": 50, "cations": 4}, "added_cations_1e14_per_cm2": {"Bi": 1.81, "Sn": 1.81}, "method": "Learned potentials made this structure. NEP89 quenched the two films, and PET-MAD relaxed them, and then, with every mass set to 25 u, melted the middle of the stack at 5000 K, held it at 3200 K for 4.5 ps, cooled it to 1400 K in 9 ps and then to 100 K, and relaxed it. r²SCAN at 500 eV (PAW, Γ point, dipole correction) then relaxed it for up to 12 steps, towards 0.12 eV/Å. Atoms tagged 0 stayed where the potentials put them, and those tagged 2 moved as one body. The undoped stacks' and crystalline oxides' values were calculated beforehand in the DFT code, with the same PAW files. A threshold shift is the vacuum step of a blank, which is the same stack with a layer of HfO₂, less this stack's. The blank's layer has as many cations as this one. What HSE06 adds to the blank is taken from a blank with eight. No cell was tested for whether bonds still join the silica to the hafnia.", "check_against_measurements": "At this dose the method failed its check. With La, Al and Y, mean shifts from the blank were 0.165 V off, where predicting no shift gives 0.166, though the three came out in the measured order. From the stack with no layer, which wasn't the check's zero, they were 0.05 V off. The measured values were interpolated or scaled from other doses, and the other elements and quantities are unchecked at this one. No measured shift was compared for Bi. No measured shift was compared for Sn.", "limits": "There is no silicon channel, gate metal or fixed charge, and the layer was put at the interface by hand. The potentials have no explicit long-range electrostatics. PET-MAD's energies favour large dipoles more than r²SCAN's do, so it probably exaggerates differences between layers. The slab's free faces can set its gap. The melt's height is fixed by an assumed volume for each oxide, which the added thickness mostly repeats.", "note": "This is one small glass. Its step scatters from glass to glass by 0.6 to 1.2 V, depending on the layer, so only the mean of many is a prediction. A state's shares are as the DFT code divides it among the atoms, and another division would give other shares.", "zero_of_the_shifts": "The blank only adds HfO₂ to HfO₂, which should shift nothing, yet its vacuum step lies 0.21 ± 0.05 V from that of the stack with no layer, for an unknown cause. So the zero of these shifts is unsure by about that much, and those from the blank were mostly more negative than the measured ones. This layer's mean shift is negative from the blank and positive from the stack with no layer, so the calculation doesn't show which way it moves a threshold.", "threshold_shift_of_all_cells_V": {"mean": -0.192, "standard_error": 0.061, "cells": 123, "mean_from_the_stack_with_no_layer": 0.01}, "r2SCAN": {"vacuum_step_hafnia_less_silica_eV": -1.656, "slab_gap_eV": 4.011, "highest_filled_state_shares": {"O": 0.96, "Si": 0.03, "Hf": 0.0, "Sn": 0.01, "Bi": 0.0}, "lowest_empty_state_shares": {"O": 0.45, "Si": 0.02, "Hf": 0.11, "Sn": 0.04, "Bi": 0.38}, "threshold_shift_V": 0.734, "largest_force_left_eV_per_angstrom": 0.193, "dopants": {"Bi": {"effective_coordination_number": 3.41, "oxygen_bond_angstrom": 2.181, "share_of_its_oxygens_on_Si": 0.14, "share_of_its_oxygens_on_Hf": 1.0}, "Sn": {"effective_coordination_number": 5.21, "oxygen_bond_angstrom": 2.038, "share_of_its_oxygens_on_Si": 0.91, "share_of_its_oxygens_on_Hf": 0.36}}, "Si_O_Si_bridges": 40, "oxygens_on_one_Si": 17, "O_O_bonds": 0}, "structure_from_the_learned_potentials": {"cell_angstrom": [10.5, 10.5, 28.0], "elements": "O O Si Si Si O O O Si O O Si O O Si O Si O Si Si O O O O O Si O Si O O O O Si O Si Si O O Si O O O O Si O O O O O O Si O O Si O O O O O O Si O Si O Si Si O O O Si Si O O O O O O O Hf O O Hf O Hf O Hf Hf O Hf O Hf Hf O O Hf O O O Hf O O O O O O Hf O O Hf O O Hf O O Hf O Hf O Hf O Hf Hf Hf O Hf O Hf O O O Hf O O O O O O O O O Hf O O Hf O O O Sn Sn Bi O O Bi O O", "tags": "11100011100110011011101000011110000000100010011110101111001111101011100022111121112122111221121122212221122111211111211112212211121212112211111211111111111", "positions_angstrom": [[4.221, 9.508, 10.57], [8.819, 0.07, 11.0], [0.216, 3.142, 11.06], [5.177, 0.056, 6.814], [10.236, 8.836, 7.2], [8.065, 0.122, 8.513], [5.317, 4.774, 15.743], [2.24, 2.8, 16.562], [7.468, 0.664, 11.753], [1.141, 4.42, 7.593], [4.697, 5.555, 5.633], [2.978, 4.773, 13.871], [7.897, 2.177, 12.244], [2.021, 5.082, 5.229], [1.091, 3.98, 6.027], [5.696, 6.618, 9.855], [2.487, 9.783, 14.357], [6.965, 6.523, 6.777], [8.771, 9.688, 9.613], [5.087, 5.089, 9.503], [9.294, 3.716, 10.498], [5.476, 10.496, 8.377], [8.298, 6.561, 9.199], [4.266, 1.364, 6.415], [8.49, 2.088, 6.784], [3.159, 6.142, 5.759], [2.283, 10.496, 5.443], [4.941, 0.318, 9.879], [1.132, 4.331, 11.662], [1.806, 10.474, 10.471], [2.009, 8.014, 11.327], [9.384, 10.019, 6.404], [2.674, 8.983, 5.957], [4.204, 9.258, 6.534], [2.622, 1.268, 6.427], [8.585, 3.684, 6.44], [8.774, 4.814, 7.621], [2.877, 6.382, 7.346], [2.214, 1.269, 9.583], [6.706, 0.15, 6.208], [2.934, 7.616, 5.075], [1.292, 8.655, 6.788], [6.973, 10.368, 13.123], [8.154, 0.487, 6.935], [1.854, 2.555, 5.848], [7.586, 8.644, 10.185], [1.096, 6.175, 9.492], [1.197, 8.811, 14.543], [5.903, 4.122, 10.558], [9.471, 7.399, 7.007], [5.688, 4.172, 14.29], [7.084, 4.106, 5.85], [3.431, 5.001, 9.41], [9.402, 2.416, 13.4], [6.215, 0.787, 10.752], [0.136, 2.544, 14.845], [10.009, 3.853, 5.594], [5.543, 4.683, 7.997], [2.14, 0.789, 14.858], [1.146, 2.423, 9.924], [7.225, 7.052, 10.269], [4.466, 4.686, 13.326], [1.745, 2.336, 15.038], [2.164, 1.002, 7.987], [2.735, 9.422, 11.289], [2.068, 5.464, 8.41], [7.705, 6.294, 11.617], [3.814, 1.511, 9.882], [4.778, 0.927, 16.196], [8.352, 6.4, 7.639], [6.032, 5.204, 6.523], [10.206, 9.215, 8.78], [9.472, 3.377, 21.28], [1.967, 10.238, 20.662], [10.144, 1.812, 19.478], [7.625, 9.254, 19.102], [8.245, 4.321, 15.903], [2.683, 5.332, 15.42], [3.409, 8.638, 21.11], [0.088, 8.651, 18.563], [7.67, 4.53, 19.132], [8.784, 5.23, 17.564], [10.051, 8.721, 22.925], [5.875, 3.678, 19.779], [1.997, 1.643, 22.586], [3.178, 1.601, 20.924], [6.508, 0.974, 15.191], [5.104, 5.741, 19.974], [9.24, 2.071, 16.415], [4.226, 3.42, 21.076], [8.784, 1.458, 21.076], [0.701, 0.114, 18.88], [7.723, 6.999, 17.615], [6.908, 4.794, 21.821], [6.018, 0.002, 19.981], [7.472, 1.354, 16.891], [9.863, 7.071, 21.039], [7.31, 7.784, 22.851], [6.034, 6.658, 21.9], [5.819, 2.585, 14.272], [9.978, 10.213, 20.785], [1.602, 3.593, 20.787], [2.078, 8.689, 22.74], [4.72, 1.439, 19.308], [2.963, 8.165, 19.199], [0.724, 6.964, 22.5], [1.821, 6.853, 20.801], [2.167, 1.884, 19.104], [6.153, 7.491, 18.875], [9.208, 4.022, 13.2], [1.99, 5.068, 22.809], [3.698, 1.666, 17.566], [10.094, 3.574, 17.432], [10.202, 0.51, 17.141], [1.205, 6.892, 14.935], [7.938, 7.414, 14.5], [8.817, 5.281, 21.041], [6.943, 4.862, 13.535], [0.952, 3.517, 18.843], [4.692, 3.612, 18.081], [1.223, 7.038, 18.781], [3.121, 5.214, 21.101], [0.609, 3.426, 22.481], [2.068, 7.294, 16.948], [8.48, 8.581, 21.446], [9.993, 1.461, 22.768], [3.625, 8.776, 17.246], [10.288, 5.432, 19.12], [4.782, 6.935, 17.43], [7.477, 10.374, 21.444], [3.907, 5.205, 17.079], [10.014, 5.252, 22.821], [2.512, 10.394, 17.693], [5.494, 8.429, 20.663], [7.517, 6.937, 20.426], [5.262, 9.33, 18.323], [4.039, 6.804, 22.162], [4.405, 0.062, 21.348], [3.648, 9.041, 15.238], [6.994, 2.001, 20.225], [8.779, 5.652, 14.359], [8.547, 1.554, 14.531], [2.418, 5.076, 18.737], [0.785, 10.311, 22.374], [10.411, 6.488, 13.317], [10.499, 2.012, 12.268], [10.082, 6.25, 15.998], [1.149, 6.272, 11.514], [7.652, 4.215, 11.573], [6.285, 8.381, 13.878], [2.339, 6.113, 13.217], [2.418, 3.262, 13.904], [8.5, 9.026, 17.114], [6.659, 9.444, 15.634], [3.0, 9.905, 12.829]]}, "structure_after_r2SCAN": {"cell_angstrom": [10.5, 10.5, 28.0], "elements": "O O Si Si Si O O O Si O O Si O O Si O Si O Si Si O O O O O Si O Si O O O O Si O Si Si O O Si O O O O Si O O O O O O Si O O Si O O O O O O Si O Si O Si Si O O O Si Si O O O O O O O Hf O O Hf O Hf O Hf Hf O Hf O Hf Hf O O Hf O O O Hf O O O O O O Hf O O Hf O O Hf O O Hf O Hf O Hf O Hf Hf Hf O Hf O Hf O O O Hf O O O O O O O O O Hf O O Hf O O O Sn Sn Bi O O Bi O O", "tags": "11100011100110011011101000011110000000100010011110101111001111101011100022111121112122111221121122212221122111211111211112212211121212112211111211111111111", "positions_angstrom": [[4.244, 9.562, 10.516], [8.829, 0.135, 10.978], [0.23, 3.22, 10.95], [5.177, 0.056, 6.814], [10.236, 8.836, 7.2], [8.065, 0.122, 8.513], [5.573, 5.55, 15.492], [2.361, 3.044, 16.385], [7.493, 0.775, 11.702], [1.141, 4.42, 7.593], [4.697, 5.555, 5.633], [3.112, 4.866, 13.749], [7.901, 2.296, 12.189], [2.021, 5.082, 5.229], [1.091, 3.98, 6.027], [5.704, 6.646, 9.856], [2.546, 9.99, 14.204], [6.965, 6.523, 6.777], [8.788, 9.712, 9.613], [5.085, 5.12, 9.492], [9.295, 3.746, 10.376], [5.476, 10.496, 8.377], [8.292, 6.577, 9.193], [4.266, 1.364, 6.415], [8.49, 2.088, 6.784], [3.159, 6.142, 5.759], [2.283, 10.496, 5.443], [4.95, 0.38, 9.855], [1.15, 4.414, 11.52], [1.779, 10.515, 10.384], [2.098, 8.074, 11.278], [9.384, 10.019, 6.404], [2.674, 8.983, 5.957], [4.204, 9.258, 6.534], [2.622, 1.268, 6.427], [8.585, 3.684, 6.44], [8.774, 4.814, 7.621], [2.877, 6.382, 7.346], [2.223, 1.324, 9.553], [6.706, 0.15, 6.208], [2.934, 7.616, 5.075], [1.292, 8.655, 6.788], [7.001, 10.557, 13.114], [8.154, 0.487, 6.935], [1.854, 2.555, 5.848], [7.611, 8.673, 10.208], [1.086, 6.262, 9.413], [1.285, 8.994, 14.434], [5.919, 4.152, 10.526], [9.471, 7.399, 7.007], [5.816, 4.448, 14.331], [7.084, 4.106, 5.85], [3.424, 5.033, 9.421], [9.486, 2.587, 13.31], [6.224, 0.86, 10.724], [0.2, 2.742, 14.74], [10.009, 3.853, 5.594], [5.543, 4.683, 7.997], [2.186, 0.97, 14.752], [1.165, 2.491, 9.84], [7.232, 7.09, 10.262], [4.607, 4.69, 13.257], [1.812, 2.516, 14.92], [2.164, 1.002, 7.987], [2.749, 9.507, 11.191], [2.068, 5.464, 8.41], [7.756, 6.327, 11.596], [3.818, 1.568, 9.871], [4.885, 0.918, 16.213], [8.352, 6.4, 7.639], [6.032, 5.204, 6.523], [10.206, 9.215, 8.78], [9.89, 3.907, 21.046], [2.384, 10.768, 20.428], [10.667, 2.346, 19.341], [8.138, 9.745, 18.966], [8.445, 4.581, 15.809], [2.875, 5.49, 15.277], [3.826, 9.168, 20.876], [0.469, 9.134, 18.255], [8.006, 5.016, 18.905], [9.128, 5.675, 17.358], [10.468, 9.252, 22.691], [6.214, 4.165, 19.478], [2.414, 2.173, 22.352], [3.595, 2.132, 20.69], [6.644, 1.103, 15.133], [5.506, 6.256, 19.723], [9.281, 2.55, 16.304], [4.643, 3.95, 20.842], [9.201, 1.989, 20.842], [1.12, 0.623, 18.667], [8.154, 7.472, 17.456], [7.325, 5.324, 21.587], [6.453, 0.551, 19.758], [7.645, 1.503, 16.808], [10.28, 7.602, 20.805], [7.727, 8.315, 22.617], [6.452, 7.188, 21.666], [5.774, 2.922, 14.852], [10.395, 10.743, 20.551], [2.019, 4.124, 20.553], [2.495, 9.22, 22.506], [5.154, 2.031, 19.05], [3.386, 8.717, 18.924], [1.141, 7.494, 22.266], [2.238, 7.383, 20.567], [2.635, 2.435, 18.874], [6.569, 8.001, 18.65], [9.349, 4.18, 13.053], [2.407, 5.599, 22.575], [4.053, 2.268, 17.332], [10.342, 3.948, 17.308], [10.368, 1.018, 17.088], [1.417, 7.071, 14.74], [7.942, 7.564, 14.286], [9.234, 5.811, 20.807], [7.097, 4.82, 13.443], [1.307, 4.005, 18.612], [4.983, 4.189, 17.755], [1.692, 7.534, 18.545], [3.538, 5.744, 20.867], [1.026, 3.956, 22.247], [2.448, 7.504, 16.696], [8.897, 9.111, 21.212], [10.41, 1.991, 22.534], [4.206, 9.505, 16.971], [10.673, 5.931, 18.858], [5.147, 7.572, 17.225], [7.894, 10.905, 21.21], [4.161, 5.9, 16.861], [10.431, 5.782, 22.587], [2.836, 10.886, 17.548], [5.911, 8.959, 20.429], [7.93, 7.453, 20.207], [5.783, 9.892, 18.174], [4.456, 7.335, 21.928], [4.822, 0.592, 21.114], [3.79, 9.283, 14.978], [7.428, 2.532, 19.951], [8.894, 5.886, 14.115], [8.587, 1.815, 14.471], [2.814, 5.607, 18.586], [1.202, 10.841, 22.14], [10.53, 6.696, 13.107], [10.526, 2.094, 12.174], [10.276, 6.498, 15.717], [1.192, 6.351, 11.4], [7.684, 4.262, 11.468], [6.234, 8.538, 13.791], [2.465, 6.17, 13.044], [2.462, 3.4, 13.746], [9.038, 9.538, 17.04], [6.543, 9.592, 15.54], [2.982, 10.133, 12.672]]}, "run_times": ["melt and quench of 2 cells with the learned potential PET-MAD, 64 runs (155 atoms): 1,879 to 5,284 s each on 4 vCPUs (AMD EPYC, Intel Xeon).", "r²SCAN relaxation, 128 runs (155 atoms): 81 to 1,087 s each on 16 vCPUs (AMD EPYC, Intel Xeon).", "HSE06 single point, 4 runs (155 atoms): 502 to 830 s each on 16 vCPUs (AMD EPYC, Intel Xeon)."]}